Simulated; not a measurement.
{"formula": "TlAlF4", "space_group": "I4/mcm", "property": "infrared spectrum", "method": {"name": "r²SCAN, from the harmonic vibrations at Γ and the Born charges", "program": "dft", "known_error": "In our tests of r²SCAN on 200 measured infrared and Raman lines of 41 crystals, half of the frequencies were within 1.6% and nine in ten within 7%, soft ones worst, but no intensity was compared with a measurement."}, "notes": ["Only a few kinds of bond are examined in naming a mode's motion, so it may also stretch others.", "The lines are at their harmonic, transverse frequencies, and a negative one is imaginary. Stability away from Γ wasn't calculated. Intensities are areas, averaged over directions and for a mole of the formula as it's written. A relative one has the largest as 100, and is null where symmetry forbids the line. Brackets give the direction of the field that is absorbed. Only the main shares of the kinetic energy are given.", "The values leave out spin–orbit coupling.", "The remaining notes are on the crystal's structure and ground state.", "Without spin–orbit coupling, the gap in r²SCAN of a halide of Tl or Pb is typically about 10% too narrow.", "With spin–orbit coupling a gap in r²SCAN is usually too narrow, so it needn't be nearer the real one than the gap without."], "caution": "Some of these results are doubtful; see the notes after them.", "structure": {"cell": {"a": 5.094, "c": 12.707}, "sites": [["Tl", "4b", 0, 0.5, 0.25], ["Al", "4c", 0, 0, 0], ["F", "8f", 0, 0, 0.1394], ["F", "8h", 0.2052, 0.7052, 0]], "relaxed_in": "r²SCAN", "starting_structure": "a calculated one from the Materials Project"}, "values": {"infrared_active_lines": 9, "strongest_line_cm-1": null, "as_calculated_for_the_unstable_structure": {"strongest_line_cm-1": 639, "its_intensity_km_per_mol": 634, "total_intensity_km_per_mol": 2072, "highest_polar_longitudinal_frequency_cm-1": 757, "lines": [{"frequency_cm-1": -55, "symmetry": "Eg", "relative_intensity": null, "raman_active": true, "kinetic_energy": "F 98%"}, {"frequency_cm-1": 18, "symmetry": "B2g", "relative_intensity": null, "raman_active": true, "kinetic_energy": "Tl 100%"}, {"frequency_cm-1": 36, "symmetry": "Eu (⊥ c)", "relative_intensity": 17, "raman_active": false, "kinetic_energy": "F 49%, Tl 33%, Al 17%"}, {"frequency_cm-1": 61, "symmetry": "Eg", "relative_intensity": null, "raman_active": true, "kinetic_energy": "Tl 98%"}, {"frequency_cm-1": 73, "symmetry": "A2u (∥ c)", "relative_intensity": 8, "raman_active": false, "kinetic_energy": "F 56%, Tl 33%"}, {"frequency_cm-1": 141, "symmetry": "A1g", "relative_intensity": null, "raman_active": true, "kinetic_energy": "F 100%"}, {"frequency_cm-1": 196, "symmetry": "Eu (⊥ c)", "relative_intensity": 7, "raman_active": false, "kinetic_energy": "F 97%"}, {"frequency_cm-1": 228, "symmetry": "Eg", "relative_intensity": null, "raman_active": true, "kinetic_energy": "F 100%"}, {"frequency_cm-1": 237, "symmetry": "Eu (⊥ c)", "relative_intensity": 11, "raman_active": false, "kinetic_energy": "F 94%"}, {"frequency_cm-1": 244, "symmetry": "B1u", "relative_intensity": null, "raman_active": false, "kinetic_energy": "F 100%"}, {"frequency_cm-1": 288, "symmetry": "A1u", "relative_intensity": null, "raman_active": false, "kinetic_energy": "F 57%, Al 43%"}, {"frequency_cm-1": 332, "symmetry": "Eu (⊥ c)", "relative_intensity": 98, "raman_active": false, "kinetic_energy": "Al 52%, F 48%"}, {"frequency_cm-1": 335, "symmetry": "Eg", "relative_intensity": null, "raman_active": true, "kinetic_energy": "F 100%"}, {"frequency_cm-1": 361, "symmetry": "B2g", "relative_intensity": null, "raman_active": true, "kinetic_energy": "F 100%"}, {"frequency_cm-1": 394, "symmetry": "A2u (∥ c)", "relative_intensity": 10, "raman_active": false, "kinetic_energy": "F 82%, Al 18%"}, {"frequency_cm-1": 407, "symmetry": "A2g", "relative_intensity": null, "raman_active": false, "kinetic_energy": "F 100%", "motion": "stretches Al–F"}, {"frequency_cm-1": 451, "symmetry": "B1g", "relative_intensity": null, "raman_active": true, "kinetic_energy": "F 100%", "motion": "stretches Al–F"}, {"frequency_cm-1": 521, "symmetry": "A1g", "relative_intensity": null, "raman_active": true, "kinetic_energy": "F 100%", "motion": "stretches Al–F"}, {"frequency_cm-1": 530, "symmetry": "Eu (⊥ c)", "relative_intensity": 2, "raman_active": false, "kinetic_energy": "Al 95%", "motion": "stretches Al–F"}, {"frequency_cm-1": 595, "symmetry": "Eu (⊥ c)", "relative_intensity": 74, "raman_active": false, "kinetic_energy": "F 81%, Al 19%", "motion": "stretches Al–F"}, {"frequency_cm-1": 639, "symmetry": "A2u (∥ c)", "relative_intensity": 100, "raman_active": false, "kinetic_energy": "Al 62%, F 38%", "motion": "stretches Al–F"}, {"frequency_cm-1": 644, "symmetry": "A2g", "relative_intensity": null, "raman_active": false, "kinetic_energy": "F 100%", "motion": "stretches Al–F"}, {"frequency_cm-1": 656, "symmetry": "A1u", "relative_intensity": null, "raman_active": false, "kinetic_energy": "Al 57%, F 43%", "motion": "stretches Al–F"}]}}, "ground_state": {"method": "r²SCAN", "program": "dft", "energy_above_hull_meV_per_atom": 0, "magnetic_order": "none"}, "notes_on_the_results": {"notes": ["By symmetry, the optical modes are 2A1g + B1g + 2B2g + 4Eg, seen in Raman spectra alone; 3A2u + 6Eu, seen in infrared spectra alone; and 2A1u + 2A2g + B1u, seen in neither.", "The second strongest line, at 332 cm⁻¹, is 98% as strong as the strongest, so a small error could make them change places. No line or strength counts as a value, since the structure is unstable.", "The Born charges, as means over directions and each element's atoms, are 1.75 for Tl, 3.12 for Al and −1.22 for F. A line's dipole needn't follow from the mean Born charges, since their principal values run from −1.62 to −0.75 for F.", "An imaginary frequency means that in r²SCAN the crystal would distort along that vibration. Moving the atoms along the vibration at 55i cm⁻¹ would lower the space group to C2/c or C2/m, or further, depending on how its components are combined.", "The polar mode at 36 cm⁻¹ is so soft that a small error in the forces would move it far."]}, "run_times": {"this_property": ["r²SCAN DFPT Γ-point phonons, permittivity and Born charges with their ground state (12 atoms, 75 k-points, further k-points of its own for the field's response): 39 s on 16 vCPUs (Intel Xeon)."]}}